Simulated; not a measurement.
{"material": "Ga(010) on YB₆(111) (calcium hexaboride structure)", "family": "metal films on borides", "design": {"metal": "Ga(010)", "substrate": "YB6(111)"}, "interface": "Ga(010) on YB₆(111) (calcium hexaboride structure)", "metal_structure": "α-gallium", "model": "A clean film on a clean face, at 0 K. It is strained to a common cell with at least six of its atoms to a layer, and never to a smaller one or a multiple of that, even where the two lattices match, so it usually meets the face at many different sites. The work of adhesion is the work to part them, or twice the metal's surface energy if that is less. The contact angle follows from it by the Young–Dupré equation.", "method": "r²SCAN+rVV10 with PAW at 450 eV, in the DFT code. The learned potential PET-MAD searched for the face's reconstruction and the film's placing, and DFT relaxed the lowest that it found, with the ceramic's lower half held and the film's outer layers rigid. There is no dipole correction. Each material's crystal and surface energy, and an insulator's band edges, were calculated once beforehand, and aren't among this design's timed runs.", "check_against_measurements": {"summary": "The work of adhesion was compared with published wetting, mostly read at second hand (Samsonov 1973, Passerone 2006 and 2007, and others). Nearly all is of liquid drops, whose works were divided by 0.78, the median ratio of the liquids' measured tensions to the calculated surface energies. On 18 pairs, changes were 1.21 J/m² off, against 1.36 for predicting none. All 18 were calculated to wet fully, though 13 were measured at over 90°, perhaps on oxidised faces. Each value is then twice the metal's surface energy, whatever the substrate. With one disputed pair, Cu on TiB₂, the method is no better than predicting no change. The height is unchecked. Those pairs are all on TiB₂, ZrB₂ and HfB₂, so the other borides are unchecked, as are films of Sb, Bi and compounds.", "properties": {"work of adhesion": {"bar": "missed, with an error in a change of 1.21 J/m² where at most 0.45 was allowed, and 55% of signs right where 80% were needed", "least_change_taken_as_resolved": "1.3 J/m²"}}}, "warnings": ["To fit the cell, the film is strained by over 7% in one direction, far more than a thick film would hold. The work to part is that strained film's, while the metal's surface energy, which sets the contact angle and caps the work of adhesion, is the unstrained one."], "caution": "Some of these results are doubtful; see the notes after them.", "work_of_adhesion_J_per_m2": 1.36, "work_to_part_J_per_m2": 1.36, "work_to_part_before_sides_relax_J_per_m2": 1.98, "work_to_part_by_PET_MAD_J_per_m2": 1.18, "given_back_as_sides_relax_J_per_m2": {"film": 0.21, "ceramic": 0.41}, "contact_angle_degrees": 88, "metal_surface_energy_J_per_m2": 1.32, "ceramic_surface_energy_mean_of_both_faces_J_per_m2": 1.6, "first_layer_above_highest_ceramic_atom_angstrom": 1.82, "first_layer_to_nearest_ceramic_atom": {"Ga–B": {"least_angstrom": 2.15, "mean_angstrom": 2.22, "film_atoms": 12, "film_atoms_near_the_least": 12, "near_means_within_angstrom": 0.35}, "Ga–Y": {"least_angstrom": 2.97, "mean_angstrom": 3.42, "film_atoms": 12, "film_atoms_near_the_least": 4, "near_means_within_angstrom": 0.35}}, "in_the_top_angstrom_of_a_cell_of_the_bare_face": "6 B and 1 Y", "area_angstrom2": 115.6, "film_principal_strains": [0.0538, -0.0875], "angle_as_laid_between_film_shortest_in_plane_bond_and_face_shortest_repeat_degrees": 13.3, "k_mesh": [5, 2, 1], "crystals": ["YB₆ is indexed in Pm-3m, with a = 4.084 Å, as DFT relaxed it. It started from the Materials Project's entry mp-2203, which PET-MAD relaxed first.", "Ga is indexed in Cmce, with a = 4.461 Å, b = 7.564 Å, c = 4.491 Å, as DFT relaxed it."], "structure_relaxed_by_PET_MAD": {"cell_angstrom": [[5.776, 0.0, 0.0], [-0.0, 20.009, 0.0], [0.0, 0.0, 30.063]], "elements": ["B", "B", "B", "B", "B", "B", "B", "B", "B", "B", "B", "B", "Y", "Y", "Y", "Y", "B", "B", "B", "B", "B", "B", "B", "B", "B", "B", "B", "B", "B", "B", "B", "B", "B", "B", "B", "B", "B", "B", "B", "B", "Y", "Y", "Y", "Y", "B", "B", "B", "B", "B", "B", "B", "B", "B", "B", "B", "B", "B", "B", "B", "B", "B", "B", "B", "B", "B", "B", "B", "B", "Y", "Y", "Y", "Y", "B", "B", "B", "B", "B", "B", "B", "B", "B", "B", "B", "B", "B", "B", "B", "B", "B", "B", "B", "B", "B", "B", "B", "B", "Y", "Y", "Y", "Y", "B", "B", "B", "B", "B", "B", "B", "B", "B", "B", "B", "B", "Ga", "Ga", "Ga", "Ga", "Ga", "Ga", "Ga", "Ga", "Ga", "Ga", "Ga", "Ga", "Ga", "Ga", "Ga", "Ga", "Ga", "Ga", "Ga", "Ga", "Ga", "Ga", "Ga", "Ga", "Ga", "Ga", "Ga", "Ga", "Ga", "Ga", "Ga", "Ga", "Ga", "Ga", "Ga", "Ga", "Ga", "Ga", "Ga", "Ga", "Ga", "Ga", "Ga", "Ga", "Ga", "Ga", "Ga", "Ga", "Ga", "Ga", "Ga", "Ga", "Ga", "Ga", "Ga", "Ga", "Ga", "Ga", "Ga", "Ga", "Ga", "Ga", "Ga", "Ga", "Ga", "Ga", "Ga", "Ga", "Ga", "Ga", "Ga", "Ga"], "positions_angstrom": [[3.692, 14.544, 5.501], [0.804, 19.546, 5.501], [3.692, 4.54, 5.501], [0.804, 9.542, 5.501], [2.086, 14.543, 5.502], [4.974, 19.545, 5.502], [2.086, 4.538, 5.502], [4.974, 9.541, 5.502], [0.0, 10.932, 5.5], [2.888, 15.934, 5.5], [0.0, 0.928, 5.5], [2.888, 5.93, 5.5], [2.886, 11.676, 6.113], [5.774, 16.678, 6.113], [2.886, 1.671, 6.113], [5.774, 6.673, 6.113], [4.915, 13.837, 6.274], [2.027, 18.839, 6.274], [4.915, 3.833, 6.274], [2.027, 8.835, 6.274], [0.862, 13.837, 6.275], [3.75, 18.839, 6.275], [0.862, 3.832, 6.275], [3.75, 8.835, 6.275], [0.0, 12.345, 6.273], [2.888, 17.347, 6.273], [0.0, 2.34, 6.273], [2.888, 7.342, 6.273], [0.869, 12.837, 7.724], [3.757, 17.839, 7.724], [0.869, 2.832, 7.724], [3.757, 7.835, 7.724], [4.907, 12.837, 7.724], [2.018, 17.84, 7.724], [4.907, 2.833, 7.724], [2.018, 7.835, 7.724], [0.0, 14.343, 7.724], [2.888, 19.345, 7.724], [0.0, 4.338, 7.724], [2.888, 9.341, 7.724], [0.0, 10.012, 8.303], [2.888, 15.014, 8.303], [0.0, 0.007, 8.303], [2.888, 5.01, 8.303], [2.018, 12.174, 8.683], [4.906, 17.176, 8.683], [2.018, 2.17, 8.683], [4.906, 7.172, 8.683], [3.758, 12.174, 8.683], [0.87, 17.176, 8.683], [3.758, 2.17, 8.683], [0.87, 7.172, 8.683], [2.888, 10.667, 8.683], [0.0, 15.67, 8.683], [2.888, 0.663, 8.683], [0.0, 5.665, 8.683], [3.772, 11.17, 10.102], [0.88, 16.169, 10.092], [3.761, 1.178, 10.109], [0.87, 6.17, 10.091], [2.025, 11.157, 10.103], [4.905, 16.171, 10.108], [2.017, 1.172, 10.105], [4.9, 6.159, 10.084], [2.888, 12.676, 10.112], [0.004, 17.693, 10.081], [2.88, 2.69, 10.104], [-0.007, 7.669, 10.093], [-0.022, 13.403, 10.792], [2.972, 18.42, 10.82], [0.013, 3.279, 10.686], [2.862, 8.343, 10.902], [4.922, 10.5, 11.052], [2.018, 15.503, 11.057], [4.906, 0.512, 11.057], [2.014, 5.534, 11.058], [0.884, 10.479, 11.058], [3.765, 15.508, 11.081], [0.873, 0.509, 11.05], [3.752, 5.513, 11.04], [2.881, 13.997, 11.079], [5.78, 19.019, 11.024], [2.871, 4.019, 11.051], [5.772, 8.979, 11.053], [3.754, 14.509, 12.521], [0.889, 19.504, 12.473], [3.752, 4.508, 12.477], [0.87, 9.445, 12.498], [2.002, 14.512, 12.517], [4.907, 19.5, 12.485], [2.009, 4.535, 12.493], [4.894, 9.488, 12.477], [5.8, 10.982, 12.496], [2.87, 16.041, 12.497], [5.784, 0.989, 12.506], [2.906, 6.054, 12.485], [2.836, 11.59, 12.807], [5.902, 16.824, 12.67], [2.878, 1.688, 12.823], [5.711, 6.506, 12.746], [4.889, 13.749, 13.459], [2.0, 18.85, 13.51], [4.901, 3.794, 13.407], [2.039, 8.891, 13.558], [0.878, 13.786, 13.512], [3.755, 18.888, 13.509], [0.838, 3.818, 13.398], [3.721, 8.953, 13.51], [-0.001, 12.356, 13.368], [2.837, 17.403, 13.422], [0.013, 2.397, 13.292], [2.994, 7.35, 13.557], [7.546, 13.165, 15.479], [10.258, 29.798, 15.35], [7.103, 19.557, 15.445], [9.784, 16.966, 15.156], [7.3, 26.892, 15.26], [10.009, 23.291, 15.446], [5.667, 15.077, 15.182], [10.081, 12.691, 15.366], [7.115, 23.149, 15.424], [10.1, 19.618, 15.471], [7.021, 29.553, 15.456], [9.871, 26.462, 15.335], [6.064, 11.593, 16.932], [8.763, 28.247, 17.026], [5.902, 17.669, 16.909], [7.71, 15.434, 16.908], [5.721, 24.988, 16.911], [8.622, 21.344, 16.806], [10.213, 14.424, 17.376], [8.618, 30.963, 16.991], [11.443, 21.437, 16.831], [8.451, 17.974, 17.016], [11.364, 27.842, 16.983], [8.376, 24.939, 16.895], [5.96, 14.999, 19.356], [8.848, 11.665, 19.356], [5.96, 21.669, 19.356], [8.848, 18.334, 19.356], [5.96, 28.339, 19.356], [8.848, 25.004, 19.356], [8.357, 14.432, 19.356], [11.245, 31.107, 19.356], [8.357, 21.102, 19.356], [11.245, 17.767, 19.356], [8.357, 27.772, 19.356], [11.245, 24.437, 19.356], [10.292, 13.332, 20.781], [7.404, 30.006, 20.781], [10.292, 20.002, 20.781], [7.404, 16.667, 20.781], [10.292, 26.671, 20.781], [7.404, 23.337, 20.781], [6.913, 12.765, 20.781], [9.801, 29.439, 20.781], [6.913, 19.435, 20.781], [9.801, 16.1, 20.781], [6.913, 26.104, 20.781], [9.801, 22.77, 20.781], [7.404, 13.332, 23.138], [10.292, 30.006, 23.138], [7.404, 20.002, 23.138], [10.292, 16.667, 23.138], [7.404, 26.671, 23.138], [10.292, 23.337, 23.138], [6.913, 16.1, 23.138], [9.801, 12.765, 23.138], [6.913, 22.77, 23.138], [9.801, 19.435, 23.138], [6.913, 29.439, 23.138], [9.801, 26.104, 23.138], [5.96, 11.665, 24.563], [8.848, 28.339, 24.563], [5.96, 18.334, 24.563], [8.848, 15.0, 24.563], [5.96, 25.004, 24.563], [8.848, 21.669, 24.563], [11.245, 14.432, 24.563], [8.357, 31.107, 24.563], [11.245, 21.102, 24.563], [8.357, 17.767, 24.563], [11.245, 27.772, 24.563], [8.357, 24.437, 24.563]]}, "structure_relaxed_by_DFT": {"cell_angstrom": [[5.776, 0.0, 0.0], [-0.0, 20.009, 0.0], [0.0, 0.0, 30.063]], "elements": ["B", "B", "B", "B", "B", "B", "B", "B", "B", "B", "B", "B", "Y", "Y", "Y", "Y", "B", "B", "B", "B", "B", "B", "B", "B", "B", "B", "B", "B", "B", "B", "B", "B", "B", "B", "B", "B", "B", "B", "B", "B", "Y", "Y", "Y", "Y", "B", "B", "B", "B", "B", "B", "B", "B", "B", "B", "B", "B", "B", "B", "B", "B", "B", "B", "B", "B", "B", "B", "B", "B", "Y", "Y", "Y", "Y", "B", "B", "B", "B", "B", "B", "B", "B", "B", "B", "B", "B", "B", "B", "B", "B", "B", "B", "B", "B", "B", "B", "B", "B", "Y", "Y", "Y", "Y", "B", "B", "B", "B", "B", "B", "B", "B", "B", "B", "B", "B", "Ga", "Ga", "Ga", "Ga", "Ga", "Ga", "Ga", "Ga", "Ga", "Ga", "Ga", "Ga", "Ga", "Ga", "Ga", "Ga", "Ga", "Ga", "Ga", "Ga", "Ga", "Ga", "Ga", "Ga", "Ga", "Ga", "Ga", "Ga", "Ga", "Ga", "Ga", "Ga", "Ga", "Ga", "Ga", "Ga", "Ga", "Ga", "Ga", "Ga", "Ga", "Ga", "Ga", "Ga", "Ga", "Ga", "Ga", "Ga", "Ga", "Ga", "Ga", "Ga", "Ga", "Ga", "Ga", "Ga", "Ga", "Ga", "Ga", "Ga", "Ga", "Ga", "Ga", "Ga", "Ga", "Ga", "Ga", "Ga", "Ga", "Ga", "Ga", "Ga"], "positions_angstrom": [[3.692, 14.544, 5.501], [0.804, 19.546, 5.501], [3.692, 4.54, 5.501], [0.804, 9.542, 5.501], [2.086, 14.543, 5.502], [4.974, 19.545, 5.502], [2.086, 4.538, 5.502], [4.974, 9.541, 5.502], [0.0, 10.932, 5.5], [2.888, 15.934, 5.5], [0.0, 0.928, 5.5], [2.888, 5.93, 5.5], [2.886, 11.676, 6.113], [5.774, 16.678, 6.113], [2.886, 1.671, 6.113], [5.774, 6.673, 6.113], [4.915, 13.837, 6.274], [2.027, 18.839, 6.274], [4.915, 3.833, 6.274], [2.027, 8.835, 6.274], [0.862, 13.837, 6.275], [3.75, 18.839, 6.275], [0.862, 3.832, 6.275], [3.75, 8.835, 6.275], [0.0, 12.345, 6.273], [2.888, 17.347, 6.273], [0.0, 2.34, 6.273], [2.888, 7.342, 6.273], [0.869, 12.837, 7.724], [3.757, 17.839, 7.724], [0.869, 2.832, 7.724], [3.757, 7.835, 7.724], [4.907, 12.837, 7.724], [2.018, 17.84, 7.724], [4.907, 2.833, 7.724], [2.018, 7.835, 7.724], [0.0, 14.343, 7.724], [2.888, 19.345, 7.724], [0.0, 4.338, 7.724], [2.888, 9.341, 7.724], [0.0, 10.012, 8.303], [2.888, 15.014, 8.303], [0.0, 0.007, 8.303], [2.888, 5.01, 8.303], [2.018, 12.174, 8.683], [4.906, 17.176, 8.683], [2.018, 2.17, 8.683], [4.906, 7.172, 8.683], [3.758, 12.174, 8.683], [0.87, 17.176, 8.683], [3.758, 2.17, 8.683], [0.87, 7.172, 8.683], [2.888, 10.667, 8.683], [0.0, 15.67, 8.683], [2.888, 0.663, 8.683], [0.0, 5.665, 8.683], [3.78, 11.168, 10.1], [0.891, 16.175, 10.103], [3.758, 1.176, 10.11], [0.864, 6.172, 10.097], [2.031, 11.148, 10.106], [4.908, 16.161, 10.131], [2.013, 1.178, 10.101], [4.894, 6.159, 10.086], [2.885, 12.673, 10.126], [0.006, 17.69, 10.093], [2.881, 2.693, 10.108], [-0.013, 7.671, 10.095], [0.009, 13.376, 10.473], [2.947, 18.385, 10.58], [0.038, 3.311, 10.512], [2.878, 8.336, 10.479], [4.932, 10.492, 11.049], [2.019, 15.499, 11.09], [4.898, 0.501, 11.063], [2.002, 5.536, 11.069], [0.902, 10.456, 11.059], [3.781, 15.479, 11.133], [0.872, 0.517, 11.047], [3.745, 5.512, 11.048], [2.867, 13.991, 11.109], [5.791, 19.026, 11.031], [2.859, 4.028, 11.058], [5.775, 8.976, 11.056], [3.707, 14.46, 12.586], [0.912, 19.541, 12.476], [3.732, 4.522, 12.499], [0.891, 9.433, 12.502], [1.966, 14.511, 12.558], [4.916, 19.508, 12.5], [1.993, 4.558, 12.522], [4.894, 9.493, 12.486], [5.821, 10.975, 12.49], [2.877, 16.031, 12.537], [5.782, 1.007, 12.49], [2.898, 6.08, 12.478], [2.943, 11.511, 12.779], [5.985, 16.94, 12.674], [2.939, 1.809, 12.759], [5.661, 6.591, 12.696], [4.772, 13.65, 13.597], [2.023, 18.887, 13.52], [4.865, 3.802, 13.461], [2.049, 8.905, 13.596], [0.834, 13.788, 13.568], [3.779, 18.895, 13.544], [0.82, 3.835, 13.441], [3.745, 8.956, 13.552], [0.004, 12.367, 13.333], [2.817, 17.427, 13.433], [-0.01, 2.427, 13.247], [3.043, 7.368, 13.549], [7.316, 13.079, 15.581], [10.247, 29.615, 15.49], [7.265, 19.496, 15.539], [9.877, 17.101, 15.123], [7.245, 26.98, 15.174], [9.821, 23.399, 15.522], [5.578, 15.11, 15.082], [9.881, 12.986, 15.605], [7.16, 23.249, 15.494], [10.27, 19.682, 15.518], [7.058, 29.61, 15.526], [9.861, 26.43, 15.346], [5.799, 11.477, 16.974], [8.688, 28.18, 17.11], [5.884, 17.807, 17.029], [7.249, 15.263, 17.114], [5.518, 24.928, 17.033], [8.643, 21.301, 16.911], [9.931, 14.928, 17.446], [8.613, 31.098, 17.026], [11.474, 21.572, 16.895], [8.472, 17.604, 17.104], [11.361, 27.694, 17.084], [8.149, 25.154, 17.027], [5.881, 14.97, 19.454], [8.769, 11.635, 19.454], [5.881, 21.64, 19.454], [8.769, 18.305, 19.454], [5.881, 28.309, 19.454], [8.769, 24.974, 19.454], [8.278, 14.403, 19.454], [11.166, 31.077, 19.454], [8.278, 21.073, 19.454], [11.166, 17.738, 19.454], [8.278, 27.742, 19.454], [11.166, 24.408, 19.454], [10.213, 13.302, 20.879], [7.325, 29.977, 20.879], [10.213, 19.972, 20.879], [7.325, 16.637, 20.879], [10.213, 26.642, 20.879], [7.325, 23.307, 20.879], [6.834, 12.736, 20.879], [9.722, 29.41, 20.879], [6.834, 19.405, 20.879], [9.722, 16.07, 20.879], [6.834, 26.075, 20.879], [9.722, 22.74, 20.879], [7.325, 13.303, 23.236], [10.213, 29.977, 23.236], [7.325, 19.972, 23.236], [10.213, 16.637, 23.236], [7.325, 26.642, 23.236], [10.213, 23.307, 23.236], [6.834, 16.07, 23.236], [9.722, 12.736, 23.236], [6.834, 22.74, 23.236], [9.722, 19.405, 23.236], [6.834, 29.41, 23.236], [9.722, 26.075, 23.236], [5.881, 11.635, 24.661], [8.769, 28.309, 24.661], [5.881, 18.305, 24.661], [8.769, 14.97, 24.661], [5.881, 24.974, 24.661], [8.769, 21.64, 24.661], [11.166, 14.403, 24.661], [8.278, 31.077, 24.661], [11.166, 21.073, 24.661], [8.278, 17.738, 24.661], [11.166, 27.742, 24.661], [8.278, 24.407, 24.661]]}, "notes_on_the_results": {"warnings": ["The first layer's atoms have moved sideways against one another by 0.6 Å in rms, so that layer has turned or rearranged under the rest of the film, and the results are for that structure. In PET-MAD this placing takes 1.18 J/m² to part, against a median of 1.18 for all 16.", "The ceramic's top, from which the height is taken, is at its highest B, and 0.31 Å above the bare face's. Of the atoms in its outer 1 Å, 10 of 24 B have risen by 0.15 to 0.31 Å and 1 of 4 Y has risen by 0.10 Å. The rest have kept their heights within 0.1 Å.", "Ga(010) is a costly face of α-Ga (1.32 J/m², against 0.75 for (100) by the same method), so it overstates how strongly gallium can hold."]}, "run_times": ["search of a film's placings with PET-MAD (184 atoms): 218 s on 16 vCPUs (AMD EPYC).", "r²SCAN+rVV10 relaxation of a slab, 6 runs (72 to 184 atoms): 94 to 1,950 s each on 16 vCPUs (AMD EPYC)."]}